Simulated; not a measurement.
{"formula": "Li4GeO4", "space_group": "Cmcm", "property": "surface energy and band edges", "of": {"face": "(2 2 1)", "termination": "half a plane of Li, with Li at 0.79 Å, 2 O (out of LiO2) at 1.03 Å, Li (out of LiO2) at 1.43 Å, O at 1.91 Å, Li at 2.00 Å, GeO at 2.23 Å, half a plane of Li at 2.43 Å and GeO at 2.64 Å beneath it as cut"}, "method": {"name": "r²SCAN on a slab, with HSE06 for the band edges that are marked so", "program": "dft", "known_error": "In our tests on ten faces, ionisation energies were on average 0.4 eV off in HSE06 and 0.8 in r²SCAN, and up to 1.1 and 1.7 too low (MgO), and seven faces' affinities 0.3 and 0.4 eV off on average, and up to 0.9 and 1.2; the surface energy is untested."}, "notes": ["The band edges are the crystal's own, and leave out the face's states in the gap.", "The cut isn't flat, but goes round some atoms.", "The cut breaks 22.8 Li–O (1.90 to 2.11 Å) bonds per nm², for the two new faces together.", "The slab is bare and stoichiometric. A learned potential (PET-OMat) chose its cut and starting positions, from which r²SCAN relaxed it, with its middle held. A reconstruction may have been missed.", "The remaining notes are on the crystal's structure and ground state.", "The gap in r²SCAN is typically 20 to 30% too narrow, by our tests."], "caution": "Some of these results are doubtful; see the notes after them.", "values": {"surface_energy_J_per_m2": 0.84, "ionisation_energy_eV": 5.0, "electron_affinity_eV": -0.04, "ionisation_energy_hse06_eV": 5.79, "electron_affinity_hse06_eV": -0.4, "gap_at_face_eV": 4.14, "filled_surface_states_above_valence_top_eV": 0.15, "empty_surface_states_below_conduction_bottom_eV": 0.75, "tensile_surface_stress_averaged_over_directions_N_per_m": 0.1, "outer_atoms_move_out_from_slab_middle_A": {"Li": -0.32}}, "structure": {"cell": {"a": 7.754, "b": 7.307, "c": 6.038}, "sites": [["Li", "8e", 0.1612, 0, 0], ["Li", "8g", 0.1474, 0.2721, 0.25], ["Ge", "4c", 0, 0.6601, 0.25], ["O", "8f", 0, 0.2042, 0.5067], ["O", "8g", 0.1951, 0.5366, 0.25]], "relaxed_in": "r²SCAN", "starting_structure": "a measured one from the Crystallography Open Database", "slab": {"atoms": 144, "thickness_A": 19.5, "surface_cell": {"a": 5.33, "b": 13.2, "gamma": 88.6}}}, "ground_state": {"method": "r²SCAN", "program": "dft", "energy_above_hull_meV_per_atom": 0, "magnetic_order": "none"}, "notes_on_the_results": {"notes": ["The lowest of the face's empty states lies only 0.71 eV under the vacuum level, and so may reach well outside the face.", "The remaining notes are on the crystal's structure and ground state.", "Learned potentials relaxed some other structures of this formula and put them higher, and DFT didn't calculate them, so one may still be lower."]}, "run_times": {"this_property": ["The learned potential PET-OMat, first guess at the structure, which DFT may not use (18 atoms): 9 s on 4 vCPUs (Intel Xeon).", "The learned potential PET-OMat, screening and relaxations of candidate slabs, 3 runs (at most 128 atoms): from 95 s (1 face) to 3.9 min (12 faces) on 16 vCPUs, summing to 7.8 min.", "r²SCAN relaxation in a fixed cell, 7 runs (cell with vacuum): from 12 s (36 atoms, 12 k-points, 4 steps) to 2.1 min (144 atoms, 8 k-points, 6 steps) on 16 vCPUs, summing to 5.3 min.", "r²SCAN relaxation in a fixed cell (90 atoms, 8 k-points, cell with vacuum, 5 steps): 5 s on one H100 GPU.", "r²SCAN single point, 6 runs: from 12 s (18 atoms, 80 k-points) to 70 s (54 atoms, 12 k-points, cell with vacuum) on 4 vCPUs (Intel Xeon), summing to 2.8 min.", "r²SCAN single point, 9 runs (cell with vacuum): from 9 s (54 atoms, 6 k-points) to 73 s (144 atoms, 8 k-points) on 16 vCPUs, summing to 4.5 min.", "r²SCAN single point with band energies, 4 runs (cell with vacuum): from 40 s (54 atoms, 16 k-points, bands at 22 k-points) to 2.1 min (90 atoms, 12 k-points, bands at 29 k-points) on 16 vCPUs (Intel Xeon), summing to 5.9 min.", "r²SCAN single point with band energies, 2 runs (18 atoms, bands at 1 k-point): 8 s (32 k-points) and 8 s (48 k-points) on 4 vCPUs (Intel Xeon).", "HSE06 single point (18 atoms, 32 k-points): 12 s on 16 vCPUs (AMD EPYC).", "HSE06 single point, 4 runs (cell with vacuum): from 26 s (36 atoms, 6 k-points) to 1.9 min (90 atoms, 3 k-points) on 16 vCPUs (Intel Xeon), summing to 5.2 min.", "Together these used 7.9 vCPU-hours and 5 s of an H100.", "These runs were for 4 cuts of its faces together."]}}